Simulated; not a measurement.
{"formula": "K2Sc2SnS6", "space_group": "C2/m", "property": "band gap", "method": {"name": "HSE06, without phonons or spin–orbit coupling, but for the values that name the coupling", "program": "dft", "known_error": "In our tests on 150 semiconductors to which it gave 1 to 4 eV, HSE06 missed the measured gap by 0.3 eV on average, and was up to about 1 eV too narrow in ionic ones."}, "notes": ["HSE06's band edges were sought on its k-mesh, at points where the ground state's bands lie at or near their edges, and where its own levels pointed to a narrower gap. So a place that symmetry doesn't fix is usually taken from those bands, and is only rough.", "The change that spin–orbit coupling makes to the gap is from HSE06 made self-consistent with it.", "Coordinates of k are in the reciprocal axes of the conventional cell."], "structure": {"cell": {"a": 6.482, "b": 11.248, "c": 7.751, "beta": 106.41}, "sites": [["K", "4g", 0, 0.168, 0], ["Sc", "4h", 0, 0.3326, 0.5], ["Sn", "2c", 0, 0, 0.5], ["S", "4i", 0.2644, 0, 0.3093], ["S", "8j", 0.2308, 0.1649, 0.692]], "relaxed_in": "r²SCAN+rVV10", "starting_structure": "a calculated one from the Alexandria database"}, "values": {"band_gap_eV": 2.19, "gap_type": "indirect", "valence_top_at": "Γ", "conduction_bottom_at": "near k = (0.33, 1, −0.2)", "least_direct_gap_eV": 2.69, "least_direct_gap_at": "near k = (0.64, 0, −0.45)", "band_gap_with_spin_orbit_eV": 2.16, "least_direct_gap_with_spin_orbit_eV": 2.68}, "ground_state": {"method": "r²SCAN+rVV10", "program": "dft", "energy_above_hull_meV_per_atom": 7, "band_gap_eV": 1.57, "band_gap_with_spin_orbit_eV": 1.55, "magnetic_order": "none"}, "run_times": {"this_property": ["HSE06 single point with band energies, 2 runs (11 atoms): 7 s (18 k-points, bands at 2 k-points) and 13 s (36 k-points, bands at 6 k-points) on 16 vCPUs (AMD EPYC).", "HSE06+SOC single point with band energies (11 atoms, 18 k-points, bands at 2 k-points): 49 s on 16 vCPUs (AMD EPYC).", "Together these used 18 vCPU-minutes."]}}